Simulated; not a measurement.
{"formula": "MgF2", "space_group": "P4_2/mnm", "property": "the gap in a hybrid that is tuned to an exact condition in this crystal", "method": {"name": "an optimally tuned hybrid, starting from the crystal as relaxed in r²SCAN", "program": "Our DFT code; Quantum ESPRESSO 7.5 and the patched development version 8.0dev_s227 for the tuning; Wannier90 4.0.3", "run_in": "an optimally tuned hybrid", "in_general": "It is a PBE-based variant of Wing et al.'s hybrid (arXiv:2012.03278). Exact exchange has a share 1/ε∞ at long range. At short range it is tuned until removing an electron from a valence Wannier function costs its level's depth. Elements beyond Ni bring spin–orbit coupling. On 16 simple solids' measured cells, ours missed measured gaps by 0.13 eV on average, 0.4 at worst, allowing for omitted zero-point motion. Quantum ESPRESSO gives the energies, Wannier90 the function, pydefect the images' term and our DFT code the bands. Our own scripts find the share and the function's level and spread, and take spin–orbit coupling and off-mesh edges from a simpler hybrid.", "caveats": ["With r²SCAN's permittivity in place of a hybrid's, this version's gaps lay 0.1 eV under the published method's on average in 16 solids, and 0.3 eV under at most."]}, "notes": ["The crystal as relaxed in r²SCAN was calculated, with no atom moved, in a hybrid based on PBE whose share of exact exchange changes smoothly with the distance between electrons, from one value to another, and is half-way at 1.3 Å. That distance, set by a range parameter of 0.2 per bohr, is held fixed. Quantum ESPRESSO and Wannier90 tuned the share, and our DFT code gave the bands.", "The share at short range was tuned on a Wannier function of the topmost isolated valence bands (6 per formula unit), the one whose mean level was highest in a first trial. Its centre is at F, and its spread is 0.56 Å².", "This is the gap of a rigid lattice. Zero-point motion narrows MgO's by 0.5 eV and LiF's by 1.2 (Miglio et al., arXiv:2011.12765; Engel et al., arXiv:2205.04265)."], "structure": {"cell": {"a": 4.622, "c": 3.047}, "sites": [["Mg", "2a", 0, 0, 0], ["F", "4f", 0.3029, 0.3029, 0]], "relaxed_in": "r²SCAN", "starting_structure": "a measured one from the Crystallography Open Database"}, "values": {"band_gap_by_the_optimally_tuned_hybrid_in_eV": 13.31, "excess_of_the_least_direct_gap_over_the_band_gap_by_the_optimally_tuned_hybrid_in_eV": 0, "tuned_share_of_exact_exchange_at_short_range_in_%": 48.1, "spread_of_the_Wannier_function_that_it's_tuned_on_in_Å²": 0.56}, "notes_on_the_results": {"notes": ["At long range the share is 51.2%, the inverse of the electronic permittivity, which by perturbation theory in r²SCAN is 1.95, the mean of the principal values 1.94, 1.94 and 1.97.", "In exact theory, taking an electron out of the highest filled level costs just that level's depth. A solid's bands are too spread out to show whether a hybrid obeys this, so it is asked of the function. In a cell of 48 atoms, with 1.32 eV added for the hole's periodic images, taking the electron out cost 0.50 eV more than the depth at a share of 40%, and 0.01 eV more than the depth at a share of 48%. A straight line through those gives the tuned share, 48.1%. An error of a tenth in the images' term would move that by 2.2 points.", "Band gap in the tuned hybrid, without spin–orbit coupling: 13.31 eV, direct, at Γ."]}, "run_times": {"this_calculation": ["Our DFT code, r²SCAN DFPT permittivity and Born charges with their ground state (6 atoms, 128 k-points): 12 s on 4 vCPUs (Intel Xeon).", "pydefect, image-charge correction: 2 s on 4 vCPUs (AMD EPYC).", "Our DFT code, PBE-based global hybrid single point with band energies (6 atoms, 108 k-points, bands at 3 k-points): 15 s on 16 vCPUs (Intel Xeon).", "Our DFT code, range-separated hybrid single point (6 atoms, 108 k-points): 5 s on 16 vCPUs (Intel Xeon)."]}}